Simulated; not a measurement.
{"formula": "Li2Mn2Si4O11", "space_group": "P-1", "property": "orbital make-up of the electronic states", "method": {"name": "r²SCAN+U (U = 1.7 eV on Mn), with Löwdin's projections of the states", "program": "our DFT code", "known_error": "In our tests on eleven compounds of Cr to Ni, VASP's U, which acts on other orbitals than our DFT code's, gave the d states 1 to 9 points more of the valence edge, in one made the lowest empty state another band's, and moved the d states' centre up by up to 0.4 eV and the anion's p down by up to 0.6 in the five where those were compared, while another choice of orbitals often changes a share by 10 to 60% of itself."}, "notes": ["Our DFT code projects the states on free atoms' orbitals, made orthogonal by Löwdin's method, and our own script averages over energy, so counts and shares are approximate.", "A shell's centre is the mean energy of the middle 80% of its filled states, over all its element's atoms, and its marks are the means around their 10% and 90% points. Its count includes its share of the bonds, so a formally empty shell has one too.", "What a shell has below the lowest energy that is counted, as in the 2s bands of N, O and F, is left out, so its count can be short.", "Energies are from the valence-band top, and states are counted down to −12 eV. A shell may have gaps between its marks, so its centre is a mean and needn't be a level. Weight in a distant band can pull a mark far out, and the centre too.", "The U lowers the filled states of the shell that it acts on and raises the empty ones, so these figures depend on its size.", "The shares of the highest filled and the lowest empty state are means over any states that are degenerate with them. Those within 0.3 eV can differ, since a flatter band nearby can outweigh that state.", "The remaining notes are on the crystal's structure and ground state.", "In our tests on oxides of divalent Mn or Ni, the gap in r²SCAN with a U was mostly too narrow, by up to 1.8 eV.", "r²SCAN+U can choose the wrong magnetic order, or give one to a crystal that really has none."], "caution": "Some of these results are doubtful; see the notes after them.", "structure": {"cell": {"a": 6.986, "b": 7.52, "c": 8.846, "alpha": 100.18, "beta": 100.77, "gamma": 103.27}, "sites": [["Li", "2i", 0.1005, 0.2886, 0.1955], ["Li", "2i", 0.3793, 0.766, 0.846], ["Mn", "2i", 0.1264, 0.882, 0.603], ["Mn", "2i", 0.3826, 0.1296, 0.3912], ["Si", "2i", 0.0289, 0.7252, 0.2274], ["Si", "2i", 0.2553, 0.1124, 0.9672], ["Si", "2i", 0.2596, 0.4716, 0.6028], ["Si", "2i", 0.4651, 0.7307, 0.2284], ["O", "2i", 0.0841, 0.9114, 0.3665], ["O", "2i", 0.0997, 0.2441, 0.935], ["O", "2i", 0.0968, 0.4544, 0.7181], ["O", "2i", 0.1767, 0.9073, 0.8502], ["O", "2i", 0.1793, 0.315, 0.4392], ["O", "2i", 0.2204, 0.6596, 0.183], ["O", "2i", 0.3078, 0.1285, 0.1525], ["O", "2i", 0.3167, 0.6892, 0.5969], ["O", "2i", 0.4389, 0.0837, 0.6316], ["O", "2i", 0.4605, 0.4416, 0.7159], ["O", "2i", 0.4716, 0.2296, 0.9339]], "relaxed_in": "r²SCAN+U (U = 1.7 eV on Mn)", "starting_structure": "a calculated one from the Materials Project"}, "values": {"filled_shells": {"Mn 3d": {"electrons_per_atom": 5.2, "centre_eV": -2.26, "lower_mark_eV": -4.9, "upper_mark_eV": -0.4}, "Si 3p": {"electrons_per_atom": 0.9, "centre_eV": -6.2, "lower_mark_eV": -8.5, "upper_mark_eV": -3.6}, "O 2p": {"electrons_per_atom": 5.2, "centre_eV": -4.41, "lower_mark_eV": -7.7, "upper_mark_eV": -2.3}}, "shares_within_0.3_eV_of_the_valence_band_top_percent": {"Mn 3d": 57, "O 2p": 37, "Si 3p": 1, "the rest": 5}, "shares_within_0.3_eV_of_the_conduction_band_bottom_percent": {"Mn 3d": 6, "O 2p": 4, "Si 3p": 2, "the rest": 89}, "shares_of_the_highest_filled_state_percent": {"Mn 3d": 55, "O 2p": 40, "Si 3p": 1, "the rest": 4}, "shares_of_the_lowest_empty_state_percent": {"Mn 3d": 4, "O 2p": 2, "Si 3p": 1, "the rest": 93}}, "ground_state": {"method": "r²SCAN+U", "program": "our DFT code", "energy_above_hull_meV_per_atom": 9, "magnetic_order": "antiferromagnetic", "kind_of_order_is_decided_in_this_method": false}, "notes_on_the_results": {"notes": ["The rest of the states lies in shells that aren't named, such as most elements' outer s, or in no orbital, as between the atoms. At the conduction-band bottom it is so large that the named shells are a poor description. Most metals' empty p shells aren't projected on, so their neighbours' counts and shares take in part of that weight.", "The remaining notes are on the crystal's structure and ground state.", "Learned potentials relaxed some other structures of this formula and put them higher, and DFT didn't calculate them, so one may still be lower.", "The magnetic order is undecided, since the lowest states are too close to rank with confidence.", "The gap depends on the order: in r²SCAN+U and on the same k-points, another state, with a net moment of 5.0 μB per formula unit, has a gap that is 0.09 eV narrower."]}, "run_times": {"this_property": ["Our DFT code, r²SCAN+U single point with density of states (38 atoms, 48 k-points, 504-point k-mesh for the density of states, spin-polarised): 20 min on 16 vCPUs (Intel Xeon)."]}}